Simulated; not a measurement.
{"property": "capture of carriers at a defect's level", "host": "monoclinic ZrO₂", "formula": "ZrO2", "space_group": "P2_1/c", "defect": "Re on a site of Zr", "symbol": "Re_Zr", "level": "(0/-1)", "series": ["Capture at the levels of Re_Zr in monoclinic ZrO₂", "Capture at the (0/-1) level of Re_Zr in monoclinic ZrO₂, alone and with a neighbouring defect", "Capture at the (0/-1) level of defects on a site of Zr in monoclinic ZrO₂", "Capture at the (0/-1) level of Re on a cation's site, in several hosts"], "method": "Every value is calculated by DFT, and not measured, in our plane-wave PAW DFT code. Each is under its method's name: the screened hybrid HSE06; DD-r²SCAN, which is r²SCAN with a share of 1/ε∞ = 0.206 of unscreened exact exchange; the middle-range hybrid HISS; or plain r²SCAN, whose gap is too narrow. The cell has 144 sites, on r²SCAN's lattice, with one mean-value k-point and smooth cutoffs centred on 510 eV (HSE06 and HISS) and 540 eV (DD-r²SCAN and r²SCAN). Each charge's start came from a search of many sites, shapes and spins in r²SCAN and HSE06. HSE06 relaxed those starts. To find two states that a downhill path joins, one charge's structure is then given the other charge and relaxed. Each method relaxed both states at those spins, and followed each along the line through the minima, with closed shells kept unpolarised. Lower electronic states were searched for at both minima's structures, and not at the other points. The points take a looser SCF tolerance than the default, which moved a test's energy by under 0.2 meV. Where the carrier leaves its orbital on the defect, the difference of the two curves is extended as a straight line. Levels have Kumagai and Oba's correction (Phys. Rev. B 89, 195205), and count from that method's own band edges. The ions beyond the cell are added, as a second vibration that a point charge displaces, to the relaxation energies, Huang–Rhys factors, light, barriers and cross-sections. Cross-sections follow Alkauskas, Yan and Van de Walle (Phys. Rev. B 90, 075202), on each method's anharmonic curves. All take HSE06's electron–phonon coupling with the bands within 26 meV of the edge, uncorrected for the cell's charge, and a point charge's Sommerfeld factor at HSE06's harmonic mean mass. That analysis is by our own code. There is no spin–orbit coupling, dispersion term, vibrational entropy or narrowing of the gap by vibrations.", "lab_check": {"result": "This kind missed most of the marks that were set before it was compared with measurements. Only its levels passed. The figures are HSE06's, mostly for Si, Ge and GaN, and no gate oxide or silicon nitride was checked.", "levels": "Passed in HSE06 and DD-r²SCAN, and missed in the other two. 55 of 57 were found, and missed by 0.13 eV on average (10% of the gap), and by up to 0.67. DD-r²SCAN's missed by 0.13, HISS's by 0.18 and r²SCAN's by 0.28. Differences within a host missed by 0.14 eV, which is 90% of their mean size, though those over 0.2 eV had the right sign in 93% of pairs. The only three in oxides (Ga₂O₃ and ZnO) were all about 0.4 eV too shallow (34 to 71% of their depth). HSE06's gaps of GaN and AlN are 8% too narrow, and the other hybrids' 5 to 16% too wide. Oxides' gaps may be further off.", "relaxation_energies": "Missed. 20 were too large by 0.17 eV on average (53% of the measured mean), as an offset and not a factor, and the other hybrids' were larger still. In GaN about 0.07 eV of that comes from how the measured ones are defined. Changes within a host were good to 28%, and those over 0.1 eV had the right sign in 96% of pairs. Ten phonon energies were 37% too low, largely as they leave out the ions beyond the cell.", "light": "Missed. All 16 energies were too low, by 0.45 eV on average (17%; DD-r²SCAN's missed by 12% and HISS's by 11%) and by up to 1.3 in ZnO, though changes over 0.2 eV within a host all had the right sign. Ten widths in GaN were within 11% on average, but their order was unreliable.", "cross_sections": "Missed badly. 30 of 44 got a value. The 16 that release under three times their relaxation energy were off by a median factor of 10, and by up to 10⁵. The other 14 were off by a median factor of about 6,000, and by up to 10¹⁰ or more, nearly all too low, as were all 7 at attractive centres.", "barriers": "Missed. The cross-sections' own had a value for only 11, which missed by 0.02 eV on average, or as much as their size. Of the 16 classical barriers on the curves, 8 were under 0.1 eV, and the rest were 0.12 to 2.3 eV. So a high barrier or a small cross-section here doesn't show that the real capture is slow."}, "known_error": "A random sample, of 69 levels of 25 defects, was repeated in HSE06 in a cell about twice as large, at one k-point. In gaps over 2 eV the levels moved by 0.3% of the gap on average, the relaxation energies by 1.5% of their mean and the barriers by 5% of theirs. In narrower gaps those were 1.3%, 7% and 27%, the last mostly in a few cases. Cross-sections typically moved under twofold, but at worst by over 10⁵ (in Ge). By the later, fuller set of those repeats, about one in nine distances between the minima, and one in seven Huang–Rhys factors, moved by 10% or more. Searching 26 crossings in all coordinates changed their barriers by about 20% of their mean, and lowered 5 by over 0.1 eV. In a small cell, VASP's HSE06 repeated 172 sums of the two relaxation energies to 0.3% of their mean in the wider gaps, and to 0.5% in the narrower. In one more it ended in another electronic state, and was 55% higher. A barrier that rests on an extended curve is rough. Searching 47 defects again, with three times the random moves, found a state that was over 0.1 eV lower at 5 of their 154 stable charges (3%), all in oxides.", "definitions": "Q is the mass-weighted distance along the straight line from the higher charge's minimum (x = 0) to the lower's (x = 1). A charge's relaxation energy is its energy at the other's structure above its own minimum. Its phonon energy is from the cell's curvature along Q about that minimum, and its Huang–Rhys factor counts the phonons in its relaxation. A barrier on the curves is the least classical energy at which the two states meet, with the carrier at its band's edge. Tunnelling or a crossing off the line can make a real activation energy far lower, and a repulsive centre's field adds to it. Marcus's is (released − λ)²/4λ, for the mean relaxation energy λ, where the two are within twofold. A capture is inverted if it releases more than the final charge's relaxation energy. Light's energies are vertical ones, between the level and that band's edge. They're given where they lie in the gap and both charges keep the carrier on the defect, and don't show that it glows. A width is at half height, for a Gaussian. It takes one vibration along the line for all those in the cell, and so is narrower than they would give wherever soft and stiff ones both take part. A cross-section is for direct capture by many phonons alone, into one final structure, and is the coefficient over √(3kT/m), with the density-of-states mass. It leaves out capture through excited or hydrogen-like states, other vibrations, Auger capture and light, so a real one can be far larger. The carrier is taken to be in its band, though many oxides trap holes by themselves. A host's atom between the sites, with an empty site beside it, has sometimes just swung aside by about 1 Å, with its bonds whole. A small v is a vacancy.", "notes_with_values_in_HSE06_unless_they_name_another_method": ["In this host HSE06 traps a hole with no defect, about 0.18 eV from its band's edge. So a defect binds one only by as much as its level is deeper than that."], "band_gap_eV": {"HSE06": 5.29, "DD-r²SCAN": 6.01, "HISS": 6.14, "r²SCAN": 4.15}, "level_above_valence_band_eV": {"HSE06": 4.64, "DD-r²SCAN": 5.08, "HISS": 5.24, "r²SCAN": 3.89}, "distance_between_the_minima_u½Å": {"HSE06": 1.31, "DD-r²SCAN": 1.31, "HISS": 1.29, "r²SCAN": 1.29}, "longest_move_of_an_atom_Å": {"HSE06": 0.14, "DD-r²SCAN": 0.14, "HISS": 0.14, "r²SCAN": 0.14}, "part_of_each_relaxation_energy_from_ions_beyond_the_cell_eV": 0.27, "states": [{"charge": 0, "net_spin_μB": 3, "structure_in_HSE06": "One Re lies on a 7-fold site of Zr, with 6 O at 1.96 to 2.14 Å.", "relaxation_energy_eV": {"HSE06": 0.81, "DD-r²SCAN": 0.85, "HISS": 0.91, "r²SCAN": 0.68}, "phonon_energy_meV": {"HSE06": 52, "DD-r²SCAN": 54, "HISS": 58, "r²SCAN": 46}, "Huang_Rhys_factor": {"HSE06": 14.0, "DD-r²SCAN": 14.0, "HISS": 14.0, "r²SCAN": 12.0}}, {"charge": -1, "net_spin_μB": 2, "structure_in_HSE06": "One Re lies on a 7-fold site of Zr, with 6 O at 2.01 to 2.21 Å.", "relaxation_is_a_rough_one_from_an_extended_curve_in": "r²SCAN", "relaxation_energy_eV": {"HSE06": 0.73, "DD-r²SCAN": 0.77, "HISS": 0.86, "r²SCAN": 0.59}, "phonon_energy_meV": {"HSE06": 48, "DD-r²SCAN": 50, "HISS": 55, "r²SCAN": 41}, "Huang_Rhys_factor": {"HSE06": 13.0, "DD-r²SCAN": 13.0, "HISS": 14.0, "r²SCAN": 11.0}}], "electron_capture": {"reaction": "Re_Zr(0) + e⁻ → Re_Zr(-1)", "centre": "neutral", "energy_released_eV": {"HSE06": 0.65, "DD-r²SCAN": 0.93, "HISS": 0.89, "r²SCAN": 0.27}, "barrier_rests_on_an_extended_curve_in": "DD-r²SCAN and r²SCAN", "barrier_on_the_curves_eV": {"HSE06": 0.0, "DD-r²SCAN": 0.01, "HISS": 0.0, "r²SCAN": 0.05}, "Marcus's_barrier_eV": {"HSE06": 0.0, "DD-r²SCAN": 0.0, "HISS": 0.0, "r²SCAN": 0.05}, "emitted_light_eV": {"DD-r²SCAN": 0.16}, "absorbed_light_that_frees_the_carrier_eV": {"HSE06": 1.46, "DD-r²SCAN": 1.78, "HISS": 1.8, "r²SCAN": 0.95}, "doubts_on_the_cross_section": "A value over 1.4e-14 cm² passes what s-wave scattering allows at 300 K, so it only shows that the capture is very fast.", "direct_multiphonon_cross_section_at_300_K_cm²": {"HSE06": 3e-14, "DD-r²SCAN": 2.7e-14, "HISS": 2.8e-14, "r²SCAN": 6.2e-15}, "its_range_among_the_hybrids_in_decades": 0.0, "in_HSE06": {"coupling_eV_per_u½Å": 0.065, "coupling_taken_at": "Re_Zr(-1)", "Sommerfeld_factor_at_300_K": 1.0, "coefficient_at_300_K_cm³_per_s": 2e-07, "cross_section_cm²": {"150 K": 4.5e-14, "450 K": 2.2e-14}, "its_activation_energy_near_300_K_eV": -0.02}}, "hole_capture": {"reaction": "Re_Zr(-1) + h⁺ → Re_Zr(0)", "centre": "attractive", "energy_released_eV": {"HSE06": 4.64, "DD-r²SCAN": 5.08, "HISS": 5.24, "r²SCAN": 3.89}, "barrier_on_the_curves_eV": {"HSE06": "over 2.5", "DD-r²SCAN": "over 2.5", "HISS": "over 2.5", "r²SCAN": "over 2.5"}, "Marcus's_barrier_eV": {"HSE06": "over 2.5", "DD-r²SCAN": "over 2.5", "HISS": "over 2.5", "r²SCAN": "over 2.5"}, "emitted_light_eV": {"HSE06": 3.83, "DD-r²SCAN": 4.23, "HISS": 4.33, "r²SCAN": 3.2}, "its_width_at_0_K_eV": {"HSE06": 0.54, "DD-r²SCAN": 0.55, "HISS": 0.58, "r²SCAN": 0.5}, "absorbed_light_that_frees_the_carrier_eV": {"DD-r²SCAN": 5.85, "HISS": 6.1}, "doubts_on_the_cross_section": "In HSE06 the capture releases over three times its relaxation energy, where one vibration gives far too little, and other routes usually take over. An attractive centre often captures much faster through its hydrogen-like states.", "direct_multiphonon_cross_section_at_300_K_cm²": {"HSE06": "under 1e-24", "DD-r²SCAN": "under 1e-24", "HISS": "under 1e-24", "r²SCAN": "under 1e-24"}, "in_HSE06": {"coupling_eV_per_u½Å": 0.0001, "coupling_taken_at": "Re_Zr(0)", "Sommerfeld_factor_at_300_K": 13.0}}, "agreement_between_methods": {"the_level_lies": {"in the gap's upper half": "HSE06, DD-r²SCAN, HISS and r²SCAN"}, "the_lower_barrier_on_the_curves_is": {"the electron's": "HSE06, DD-r²SCAN, HISS and r²SCAN"}, "the_electron's_capture_is": {"not inverted": "HSE06 and r²SCAN", "inverted": "DD-r²SCAN and HISS"}, "the_hole's_capture_is": {"inverted": "HSE06, DD-r²SCAN, HISS and r²SCAN"}, "range_of_λ_among_the_hybrids_as_percent_of_its_mean": 14}, "atoms_in_HSE06": {"orbital_that_takes_the_carrier": "By Löwdin's projections at x = 0.5 and one k-point, which can make like atoms differ, it has 72% on Re1 (mostly d), and 2% on the half of the atoms that is furthest from the defect.", "bonds_and_near_distances_that_change_most_Å_from_0_to_-1": ["O5–Re1 2.109 → 2.211", "Zr1–O5 2.292 → 2.200", "O3–Re1 2.038 → 2.113", "Zr3–O3 2.114 → 2.041", "O6–Zr4 2.393 → 2.322", "O1–Re1 1.960 → 2.028"], "columns": "atom | place at x = 0, in Å from the defect's middle | move to x = 1, in Å | moments at x = 0 and 1, in μB | Bader charges likewise", "nearest_atoms": ["Re1 | 0.00 0.00 0.00 | 0.03 -0.01 0.00 | 2.33 1.63 | 2.33 1.90", "O1 | -1.66 1.03 -0.10 | -0.04 0.01 0.00 | 0.10 0.04 | -1.27 -1.27", "O2 | -0.72 -0.78 -1.68 | 0.03 0.01 -0.03 | 0.07 0.07 | -1.27 -1.29", "O3 | -1.03 -1.50 0.92 | -0.05 -0.04 0.03 | 0.08 0.03 | -1.29 -1.30", "O4 | 1.11 1.43 -1.02 | 0.04 0.06 -0.02 | 0.05 0.02 | -1.34 -1.35", "O5 | 1.60 -1.18 -0.71 | 0.11 -0.04 -0.08 | 0.06 0.03 | -1.35 -1.36", "O6 | 0.75 1.25 1.57 | 0.00 0.05 0.04 | 0.06 0.04 | -1.35 -1.36", "O7 | 1.36 -1.32 2.04 | -0.01 0.01 -0.01 | 0.03 0.04 | -1.34 -1.35", "Zr1 | 2.76 0.33 -2.00 | -0.02 -0.01 0.01 | 0.01 0.00 | 2.73 2.73", "Zr2 | -2.85 2.53 0.66 | 0.01 -0.03 -0.01 | 0.03 0.01 | 2.73 2.70", "Zr3 | -2.77 -2.67 0.63 | 0.01 0.01 0.01 | 0.02 0.01 | 2.73 2.71", "Zr4 | -0.37 2.93 2.85 | 0.01 -0.01 -0.01 | 0.01 0.00 | 2.73 2.73"]}, "curves_in_HSE06": {"columns": "x | Q in u½Å | the cell's energy in eV above its own minimum, of Re_Zr(0) | of Re_Zr(-1). Brackets mark a point that the curve leaves out, as one charge's electrons are changing their state there or before it, and a dash one that wasn't obtained.", "points": ["-2.11 | -2.77 | 2.602 | –", "-1.56 | -2.05 | 1.405 | –", "-1.03 | -1.35 | 0.605 | –", "-0.51 | -0.66 | 0.143 | (0.837)", "0.00 | 0.00 | 0.000 | 0.459", "0.25 | 0.33 | 0.034 | 0.264", "0.50 | 0.66 | 0.137 | 0.119", "0.75 | 0.98 | 0.306 | 0.030", "1.00 | 1.31 | 0.541 | 0.000", "1.54 | 2.02 | 1.268 | 0.143", "2.11 | 2.76 | 2.336 | 0.602", "2.68 | 3.52 | 3.744 | 1.401", "3.29 | 4.32 | 5.558 | 2.600"]}, "host_crystal": {"primitive_cell_Å": ["5.1534 0.0000 -0.0098", "0.0000 5.2249 0.0000", "-0.8617 0.0000 5.2606"], "supercell_matrix": [[-1, -2, -1], [1, -2, 1], [-2, 1, 1]], "nearest_image_Å": 12.5, "means_over_directions_in_r²SCAN": {"optical_permittivity": 4.86, "static_permittivity": 20.1, "mean_longitudinal_optical_phonon_meV": 87}, "masses_of_one_band_and_valley_in_HSE06": {"electron": {"density_of_states": 3.1, "harmonic_mean": 1.4}, "hole": {"density_of_states": 3.3, "harmonic_mean": 2.6}}}, "run_times": ["HSE06 relaxation and search for lower electronic states in our DFT code, 2 runs (144 atoms): 28 to 57 s each on one H200.", "HSE06 relaxation and search for lower electronic states in our DFT code (144 atoms): 60 s on one H100.", "HSE06 in our DFT code: both charges' relaxations, the points of both curves, and the searches for lower electronic states (144 atoms): 286 s on one H100.", "HSE06 relaxation of the perfect supercell, and band edges in the primitive cell, in our DFT code (144 atoms): 16 s on one H200.", "HSE06 electron–phonon couplings with the band edges in our DFT code (144 atoms): 188 s on one H100.", "DD-r²SCAN in our DFT code: both charges' relaxations, the points of both curves, and the searches for lower electronic states (144 atoms): 370 s on one H100.", "DD-r²SCAN relaxation of the perfect supercell, and band edges in the primitive cell, in our DFT code (144 atoms): 24 s on one H200.", "HISS in our DFT code: both charges' relaxations, the points of both curves, and the searches for lower electronic states (144 atoms): 348 s on one H100.", "HISS relaxation of the perfect supercell, and band edges in the primitive cell, in our DFT code (144 atoms): 33 s on one H200.", "r²SCAN in our DFT code: both charges' relaxations, the points of both curves, and the searches for lower electronic states (144 atoms): 1,195 s on 32 vCPUs (Intel Xeon).", "r²SCAN relaxation of the perfect supercell, and band edges in the primitive cell, in our DFT code (144 atoms): 12 s on 32 vCPUs (AMD EPYC)."]}